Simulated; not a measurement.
{"formula": "Ta2NbAu", "space_group": "P4/mmm", "property": "optical response and colour of a metal", "method": {"name": "r²SCAN", "program": "dft", "known_error": "In our tests on 21 metals, its reflectance near 633 nm missed the measured one by 4 percentage points in the median, but by 19 to 28 in copper, TiN and AuAl₂, and in an earlier test by 38 in VN."}, "notes": ["The spectrum is that of independent particles, without local fields or spin–orbit coupling. The free electrons' damping isn't calculated, but taken as 0.1 eV. The transitions between bands are smeared by 0.1 eV, and their lifetimes, which would smooth peaks and dips, are left out.", "A reflectance is a flat surface's at normal incidence, and the colour is that of its mirror reflection in daylight. They and ε are means over polarisations. The film is free-standing and has that mean ε, and the sunlight is AM1.5G. The sphere is far smaller than the wavelength, and a value for a range is a mean over photon energy.", "r²SCAN puts the filled d bands of Au too high, so any transitions from them begin too low, in a true metal by some tenths of an eV.", "The lowest plasmon is taken as the first energy at which ε₁ rises through zero with an ε₂ under 2, or under 5 if that zero is sharp. The strongest peak of energy loss can lie far higher. Over 8 eV ε₁ often grazes zero, so the plasmon can be many eV wide, and another zero could have counted. Its energy hasn't been tested against measurement."], "structure": {"cell": {"a": 3.374, "c": 6.236}, "sites": [["Ta", "2g", 0, 0, 0.2398], ["Nb", "1c", 0.5, 0.5, 0], ["Au", "1d", 0.5, 0.5, 0.5]], "relaxed_in": "r²SCAN", "starting_structure": "a calculated one from the Alexandria database"}, "values": {"unscreened_plasma_energy_of_free_electrons_eV": 5.01, "least_unscreened_plasma_energy_over_polarisations_eV": 4.89, "polarisation_of_plasmon_and_onset": "none, as they are those of the mean ε", "lowest_plasmon_eV": 14.6, "interband_onset_eV": null, "reflectance_percent": {"450 nm": 53, "550 nm": 53, "633 nm": 60, "650 nm": 60}, "permittivity_at_633_nm": {"ε1": -4.7, "ε2": 23}, "interband_ε2": {"0.5 eV": 93, "0.75 eV": 50, "1 eV": 36, "1.25 eV": 37, "1.5 eV": 30, "2 eV": 21, "3 eV": 16, "5 eV": 13}, "plasmonic_quality_−ε1/ε2_at_633_nm": 0.21, "colour_CIELAB": {"L*": 79, "a*": 4, "b*": 1, "C*": 4}, "sunlight_absorbed_by_an_opaque_piece_percent": 38, "daylight_through_a_10_nm_film_percent": 23, "width_of_hyperbolic_range_eV": 0.0, "absorption_of_a_small_sphere_in_water_um2_per_um3": {"400 to 700 nm": 13, "700 to 1350 nm": 4.4}, "mean_interband_ε2_from_800_to_2500_nm": 45}, "ground_state": {"method": "r²SCAN", "program": "dft", "energy_above_hull_meV_per_atom": 67, "magnetic_order": "none"}, "notes_on_the_results": {"notes": ["The free electrons' plasma energy is 5.01 eV (4.9 across c and 5.2 along c). The mean ε₁ first rises through zero at 2.23 eV, but with an ε₂ of 19 that is too damped to count as a plasmon. The lowest zero that is sharp, or has little loss, is the plasmon at 14.60 eV.", "The mean ε₂ of the transitions between bands is already over 1 at 0.3 eV, the lowest energy that is looked at, so no onset is given. A clear window, in which it stays under 1 just above the plasmon, is looked for only where the plasmon lies under 5 eV.", "At 633 nm, by axis, ε is −1.8 + 21i across c and −11 + 26i along c. Depending on the polarisation, it reflects 56% across c and 66% along c, a contrast of 10 points.", "The absorption of a small sphere of it in water has no strong, clear peak between 0.5 and 5 eV, but rises to 43 μm² per μm³ by 5 eV. The sphere's plasmon needs ε₁ near −3.5 and a small ε₂.", "From 2.98 eV to 3.39 eV, ε₁ is negative for one polarisation and positive for another, and that is the widest of several such stretches. But to count as hyperbolic it has to be larger in size than ε₂ in both, and no such range is 0.05 eV wide. Within that stretch it comes nearest at 3.18 eV, where ε is −1.8 + 15i across c and 1.6 + 13i along c."]}, "run_times": {"this_property": ["r²SCAN single point with independent-particle optics (4 atoms, 810 k-points, 405-point k-mesh for the optics, 67 bands, k·p interpolation between the k-points): 31 s on 4 vCPUs (AMD EPYC)."]}}